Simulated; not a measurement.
{"title": "On bare bixbyite In₂O₃(111), TaCl₅ converts the oxide: one In atom leaves with Cl ligands, and the rest of the reagent stays", "sort": "conversion", "process": "A model of a step in thermal atomic layer etching. Materials and reagents are varied systematically, so this pair needn't be a known or workable etch.", "surface": "bare bixbyite In₂O₃(111). The reacting atom is one of the top In atoms, chosen for its low coordination. It starts with 5 O as neighbours.", "notation": "Each energy is that of its equation's right side less the left, so it's negative where energy is released. What isn't in square brackets is a gas.", "series": [{"series": "On oxides, TaCl₅ converts the oxide: a metal atom leaves with Cl ligands, and the rest of the reagent stays", "what_changes": "the surface", "here": "bare bixbyite In₂O₃(111)"}, {"series": "On the (111) face of a bixbyite oxide, TaCl₅ converts the oxide: a metal atom leaves with Cl ligands, and the rest of the reagent stays", "what_changes": "the compound", "here": "In₂O₃"}, {"series": "On bare bixbyite In₂O₃(111), a reagent converts the oxide: one In atom leaves with Cl ligands, and the rest of the reagent stays", "what_changes": "the reagent", "here": "TaCl₅"}], "method": {"slab": "The slab was cut from the bulk crystal, with 3 trilayers, of which the lowest is held. Its back is bare and relaxed. For this record DFT relaxed all but the 40 held atoms of the slab's 120 (In₄₈O₇₂), in a periodic cell of 14.32 by 14.32 Å at 120° (1.78 nm²) that is 27.5 Å high.", "dft": "Plane-wave PAW DFT in our DFT code, with a cutoff of 570 eV (around which the plane waves fade out), the Γ point alone, Gaussian smearing of 0.02 eV and a dipole correction. Each gas is one molecule in a box, at the same cutoff. Structures were converged on r²SCAN+rVV10's own forces, to 0.03 eV/Å unless a doubt says otherwise, by our optimiser, in which a learned potential only chooses the next point. Each energy is then a single point with a search for lower electronic states, magnetic ones included. The values in HSE06-D3(BJ), rev-vdW-DF2, RPBE and ωB97M-V are such single points on r²SCAN+rVV10's structures, and not those methods' own minima or saddles. RPBE has no dispersion term, so can put a state that dispersion binds, as it does a large adsorbed molecule, far too high.", "search": "Each changed surface was searched with the potential PET-MAD-S 1.6, learned from r²SCAN without spin, with D3(BJ) added, in 432 relaxations from random starts, short hot dynamics, ligands placed anew and hops of anions. Only forms in which every ligand is whole and bonded to some metal atom or the new centre, and no other metal atom has moved by over 1.6 Å, were counted. Those counts include a deeper search, from new starts and with more moves of anions, for the surface with 1 Ta in place of its In atom, and 2 Cl adsorbed. Molecules' shapes and spins were searched with the learned potential OrbMol-v2. DFT relaxed the lowest one or few of each, and its own lowest is given. A lower form may exist."}, "known_errors": ["This sort of step hasn't been checked against measurements on surfaces.", "A search with twice the effort and another seed led DFT to a form of one of the changed surfaces over 0.1 eV lower in 11 of 46 repeated cases (by up to 1.33 eV). Those repeats were made without any deeper search. On halides, slabs with 1.5 to 2.1 times the atoms changed 12 cases' energies by 0.076 eV on average (2.1% of their mean size), and by at most 0.22. VASP, on the same structures and where it found the same total moments, changed 26 cases' energies by 0.035 eV on average (1.3% of their mean size), and by at most 0.18. A finer k-mesh changed 24 cases' energies by 0.007 eV on average (0.2% of their mean size), and by at most 0.08.", "With two or more ligands on the atom, one search alone can miss a far lower form. ", "Molecules and crystals passed our check of the changes between like cases, against measured or tabulated enthalpies, which include the vibrations that these energies lack. r²SCAN+rVV10's mean errors, with their shares of the enthalpies' mean size, were 0.17 eV (5%) for 19 sublimations of halides, 0.10 eV (9%) for 13 gaseous dimers and adducts, 0.31 eV (33%) for 9 gas reactions that each exchange two to four F for Cl (half of it from InF₃ alone) and 0.33 eV (35%) for 4 reactions that form gaseous acetylacetonates. In the first two groups its values mostly lie above the enthalpies. On r²SCAN+rVV10's structures the four shares were 4, 8, 50 and 52% in HSE06-D3(BJ); 11, 10, 39 and 46% in rev-vdW-DF2; 43, 42, 41 and 53% in RPBE; 4, 5, 35 and 24% in ωB97M-V.", "Energies are electronic ones, extrapolated to no smearing, with no zero-point, thermal or entropy terms and no spin–orbit coupling. They hold for this slab and coverage, and the slab's size wasn't varied for this case.", "These are differences between minima. No barrier was calculated, nor any decomposition of the ligands, and each gas is the one written molecule, though some would condense or form larger ones.", "A conversion counts from the free reagent and the bare surface, so it includes the binding of all that stays. The merely adsorbed reagent may lie far lower, so a negative value doesn't show that the oxide is etched."], "values": [{"quantity": "energy of the conversion", "definition": "[the starting surface] + TaCl₅ → [the surface with 1 Ta in place of its In atom, and 2 Cl adsorbed] + InCl₃", "eV": {"r²SCAN+rVV10": -3.98, "HSE06-D3(BJ)": -4.26, "rev-vdW-DF2": -3.65, "RPBE": -3.33, "ωB97M-V": -4.44}, "agreement": "The 4 methods with dispersion agree on the sign, and span 0.79 eV, or 20% of r²SCAN+rVV10's value. RPBE, without dispersion, has the same sign as r²SCAN+rVV10."}], "states": {"about": "All of these are r²SCAN+rVV10's, unless a key names another method. An atom's number is its place in the cell, and a bonded neighbour is any atom within about 1.3 times the sum of the covalent radii. A slab's gap and edges are those of the whole thin slab at its k-points, surface states and underside included, so they aren't the material's own. Where a molecule has no bound empty level, its LUMO is a state of its box. The dipole is the whole cell's, and is positive where its positive end is on top. Numbers differ from state to state. Positions are those of the reacting atom, its ligands and their bonded neighbours, or of the atoms around a vacancy, with the vacuum along +z.", "each": [{"state": "the starting surface", "formula": "In₄₈O₇₂", "bonded_neighbours_Å": {"In107": "O116 2.10, O78 2.13, O109 2.13, O110 2.15, O89 2.30"}, "bonds_that_tie_it_to_the_surface_Å": {"In107": [2.1, 2.13, 2.13, 2.15, 2.3]}, "bader_charges_e": {"In107": 1.91}, "gap_eV": {"r²SCAN+rVV10": 1.42, "HSE06-D3(BJ)": 2.39}, "band_edges_from_the_vacuum_eV": {"r²SCAN+rVV10": {"highest_filled": -6.51, "lowest_empty": -5.09}, "HSE06-D3(BJ)": {"highest_filled": -7.19, "lowest_empty": -4.8}}, "dipole_e_Å": 0.0, "positions_Å": "O78 5.51 3.12 10.99; O89 3.23 4.23 12.35; In107 5.17 3.21 13.09; O109 6.97 2.15 13.48; O110 5.53 5.29 13.48; O116 3.66 1.83 13.58"}, {"state": "TaCl₅", "formula": "TaCl₅", "bonded_neighbours_Å": {"Ta1": "Cl5 2.27, Cl4 2.27, Cl6 2.27, Cl2 2.32, Cl3 2.32"}, "bader_charges_e": {"Ta1": 2.56, "Cl6": -0.5}}, {"state": "the surface with 1 Ta in place of its In atom, and 2 Cl adsorbed", "formula": "In₄₇TaO₇₂Cl₂", "other_starts_relaxed_by_dft_lie_higher_by_eV": [0.09, 0.3], "bonded_neighbours_Å": {"Ta120": "O115 1.88, O78 1.90, O108 1.90, O109 1.93, O89 2.23"}, "bonds_that_tie_it_to_the_surface_Å": {"Ta120": [1.88, 1.9, 1.9, 1.93, 2.23]}, "ligands'_bonds_to_metal_atoms_Å": ["Cl: Cl121–In99 2.57, Cl121–In103 2.79", "Cl: Cl122–In102 2.60, Cl122–In105 2.67"], "bader_charges_e": {"Ta120": 2.9, "Cl121": -0.66, "Cl122": -0.65, "sum over the ligands": -1.31}, "gap_eV": {"r²SCAN+rVV10": 1.35, "HSE06-D3(BJ)": 2.33}, "band_edges_from_the_vacuum_eV": {"r²SCAN+rVV10": {"highest_filled": -6.86, "lowest_empty": -5.51}, "HSE06-D3(BJ)": {"highest_filled": -7.58, "lowest_empty": -5.26}}, "dipole_e_Å": -0.52, "positions_Å": "O78 5.60 3.04 11.08; O89 3.39 4.08 12.18; In99 7.26 -0.07 12.96; In102 3.49 6.14 12.93; In103 10.99 0.15 13.16; In105 1.81 2.88 13.11; O108 6.91 2.31 13.41; O109 5.56 5.03 13.42; O115 3.98 1.96 13.53; Ta120 5.28 3.18 12.95; Cl121 8.90 -0.59 14.86; Cl122 2.22 4.89 14.82"}, {"state": "InCl₃", "formula": "InCl₃", "bonded_neighbours_Å": {"In1": "Cl2 2.30, Cl3 2.30, Cl4 2.30"}, "bader_charges_e": {"In1": 1.62, "Cl2": -0.54, "Cl3": -0.54, "Cl4": -0.54}, "homo_lumo_gap_eV": {"r²SCAN+rVV10": 4.79, "HSE06-D3(BJ)": 5.73}, "positions_Å": "In1 7.91 8.01 7.95; Cl2 7.73 6.33 9.51; Cl3 6.33 9.67 7.86; Cl4 9.68 8.03 6.49"}]}, "run_times": ["r²SCAN+rVV10 relaxation in our DFT code, with the learned potential PET-MAD choosing the steps, 4 runs (120 to 122 atoms): 43 to 66 s each on 16 vCPUs (AMD EPYC).", "r²SCAN+rVV10 single point in our DFT code, with a search for lower electronic states, 4 runs (120 to 122 atoms): 70 to 159 s each on 16 vCPUs (AMD EPYC).", "search for low forms with the learned potential PET-MAD and D3(BJ), 3 runs (122 atoms): 1,115 to 2,418 s each on 16 vCPUs (AMD EPYC).", "search for low forms with the learned potential PET-MAD and D3(BJ), 2 runs (120 to 122 atoms): 1,525 to 2,192 s each on 32 vCPUs (AMD EPYC).", "rev-vdW-DF2 single point in our DFT code, with a search for lower electronic states, 2 runs (120 to 122 atoms): 56 to 66 s each on 16 vCPUs (AMD EPYC).", "RPBE single point in our DFT code, with a search for lower electronic states, 2 runs (120 to 122 atoms): 35 to 74 s each on 16 vCPUs (AMD EPYC).", "HSE06-D3(BJ) single point in our DFT code, with a search for lower electronic states (120 atoms): 15 s on one H100.", "ωB97M-V single point in our DFT code, with a search for lower electronic states, 2 runs (120 to 122 atoms): 31 to 34 s each on one H200.", "search for a molecule's low forms with the learned potential OrbMol-v2, 2 runs (4 to 6 atoms): 12 s each on 8 vCPUs (AMD EPYC, Intel Xeon).", "r²SCAN+rVV10 relaxation of a molecule in our DFT code, with the learned potential OrbMol-v2 choosing the steps, 2 runs (4 to 6 atoms): 16 to 29 s each on 16 vCPUs (AMD EPYC).", "r²SCAN+rVV10 single point of a molecule in our DFT code, with a search for lower electronic states, 2 runs (4 to 6 atoms): 28 to 105 s each on 8 vCPUs (AMD EPYC).", "rev-vdW-DF2 single point of a molecule in our DFT code, with a search for lower electronic states, 2 runs (4 to 6 atoms): 21 to 66 s each on 8 vCPUs (AMD EPYC).", "RPBE single point of a molecule in our DFT code, with a search for lower electronic states, 2 runs (4 to 6 atoms): 10 to 36 s each on 8 vCPUs (AMD EPYC).", "HSE06-D3(BJ) single point of a molecule in our DFT code, with a search for lower electronic states (6 atoms): 8 s on one H200.", "ωB97M-V single point of a molecule in our DFT code, with a search for lower electronic states (6 atoms): 14 s on one H200.", "HSE06-D3(BJ) single point in our DFT code, with a search for lower electronic states (122 atoms): 17 s on one H200.", "HSE06-D3(BJ) single point of a molecule in our DFT code, with a search for lower electronic states (4 atoms): 27 s on 8 vCPUs (AMD EPYC).", "ωB97M-V single point of a molecule in our DFT code, with a search for lower electronic states (4 atoms): 55 s on 8 vCPUs (AMD EPYC)."]}